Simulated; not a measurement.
{"formula": "MgRuGe2", "space_group": "Cmcm", "property": "optical response and colour of a metal", "method": {"name": "r²SCAN", "program": "dft", "known_error": "In our tests on 21 metals, its reflectance near 633 nm missed the measured one by 4 percentage points in the median, but by 19 to 28 in copper, TiN and AuAl₂, and in an earlier test by 38 in VN."}, "notes": ["The spectrum is that of independent particles, without local fields or spin–orbit coupling. The free electrons' damping isn't calculated, but taken as 0.1 eV. The transitions between bands are smeared by 0.1 eV, and their lifetimes, which would smooth peaks and dips, are left out.", "A reflectance is a flat surface's at normal incidence, and the colour is that of its mirror reflection in daylight. They and ε are means over polarisations. The film is free-standing and has that mean ε, and the sunlight is AM1.5G. The sphere is far smaller than the wavelength, and a value for a range is a mean over photon energy. The dip is the lowest clear local minimum from 390 to 750 nm, and its place is only rough.", "The lowest plasmon is taken as the first energy at which ε₁ rises through zero with an ε₂ under 2, or under 5 if that zero is sharp. The strongest peak of energy loss can lie far higher. Over 8 eV ε₁ often grazes zero, so the plasmon can be many eV wide, and another zero could have counted. Its energy hasn't been tested against measurement."], "structure": {"cell": {"a": 3.263, "b": 9.833, "c": 7.929}, "sites": [["Mg", "4c", 0, 0.0493, 0.25], ["Ru", "4c", 0, 0.7753, 0.25], ["Ge", "8f", 0, 0.3647, 0.0307]], "relaxed_in": "r²SCAN", "starting_structure": "a calculated one from the Alexandria database"}, "values": {"unscreened_plasma_energy_of_free_electrons_eV": 2.63, "least_unscreened_plasma_energy_over_polarisations_eV": 2.37, "polarisation_of_plasmon_and_onset": "along b", "lowest_plasmon_eV": 18.5, "interband_onset_eV": null, "reflectance_percent": {"450 nm": 47, "550 nm": 48, "633 nm": 47, "650 nm": 46}, "permittivity_at_633_nm": {"ε1": 13, "ε2": 18}, "dip_in_reflectance": {"wavelength_nm": 470, "reflectance_percent": 46}, "interband_ε2": {"0.5 eV": 35, "0.75 eV": 49, "1 eV": 20, "1.25 eV": 17, "1.5 eV": 18, "2 eV": 18, "3 eV": 20, "5 eV": 14}, "colour_CIELAB": {"L*": 75, "a*": 0, "b*": 0, "C*": 0}, "sunlight_absorbed_by_an_opaque_piece_percent": 50, "daylight_through_a_10_nm_film_percent": 23, "width_of_hyperbolic_range_eV": 0.0, "absorption_of_a_small_sphere_in_water_um2_per_um3": {"400 to 700 nm": 9.4, "700 to 1350 nm": 4.7}, "mean_interband_ε2_from_800_to_2500_nm": 28}, "ground_state": {"method": "r²SCAN", "program": "dft", "energy_above_hull_meV_per_atom": 62, "magnetic_order": "none"}, "notes_on_the_results": {"notes": ["The free electrons' plasma energy is 2.63 eV (2.4 along a, 2.8 along b and 2.7 along c). The plasmon is given for light polarised along b, where the crystal conducts best. That polarisation's ε₁ first rises through zero at 0.31 eV, but with an ε₂ of 65 that is too damped to count as a plasmon. The lowest zero that is sharp, or has little loss, is the plasmon at 18.50 eV.", "Up to 8 eV, the mean ε₂ of the transitions between bands has a local peak of 53 at 0.7 eV. For light polarised along b, the ε₂ of the transitions between bands is already over 1 at 0.3 eV, the lowest energy that is looked at, so no onset is given. A clear window, in which it stays under 1 just above the plasmon, is looked for only where the plasmon lies under 5 eV.", "At 633 nm, depending on the polarisation, it reflects 46% along a, 48% along b and 46% along c, a contrast of 3 points by the unrounded values.", "The absorption of a small sphere of it in water has no strong, clear peak between 0.5 and 5 eV, but rises to 37 μm² per μm³ by 5 eV. The sphere's plasmon needs ε₁ near −3.5 and a small ε₂.", "From 3.97 eV to 4.98 eV, ε₁ is negative for one polarisation and positive for another, and that is the widest of several such stretches. But to count as hyperbolic it has to be larger in size than ε₂ in both, and no such range is 0.05 eV wide. Within that stretch it comes nearest at 4.29 eV, where ε is −4.5 + 19i along a, 1.4 + 17i along b and 3.3 + 14i along c."]}, "run_times": {"this_property": ["r²SCAN single point with independent-particle optics (8 atoms, 450 k-points, 225-point k-mesh for the optics, 104 bands, k·p interpolation between the k-points): 65 s on 4 vCPUs (AMD EPYC)."]}}